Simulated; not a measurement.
{"formula": "MnFeGe", "space_group": "P-3m1", "property": "dilute substitutional solute", "of": {"solute": "Ga"}, "method": {"name": "r²SCAN supercell, relaxed in a fixed cell and corrected for its strain", "program": "dft", "known_error": "In pure non-magnetic metals, plain r²SCAN missed 22 measured heats of solution by 0.13 eV on average and up to 0.5, 32 changes of volume by 0.6 Å³ and up to 3.8, with transition metals' the worst, and 18 bindings with a vacancy by 0.07 eV and up to 0.2, and all three heats at saturation were 0.3 to 0.7 eV too high; no compound was checked; no magnet was checked in this functional."}, "notes": ["One atom of Ga took the place of one of Ge or Mn or Fe in a ferrimagnetic supercell of 72 atoms that repeats every 9.8 Å, and the atoms were relaxed in the fixed cell. Each of four unlike sites was calculated.", "An element's sites are numbered in the order in which the structure lists them.", "The remaining notes are on the crystal's structure and ground state.", "r²SCAN puts the magnetic metals Cr, Fe and Co too low in energy beside many of their compounds, so one that has been made can seem unstable, most of all where that element is among its competing phases.", "r²SCAN can give a metal moments that are too large, or that the real one lacks, and can choose the wrong order.", "r²SCAN's large moments on Mn made several metals' volumes over 5% too large in our tests."], "caution": "The crystal's structure or ground state is in some doubt; see the notes after the results.", "values": {"replaces": "Ge", "heat_of_solution_from_its_element_eV": -0.35, "chemical_potential_of_the_replaced_atom_for_that_heat_from_its_element_eV": -0.2, "heat_of_solution_at_saturation_eV": 0.07, "change_of_volume_Å3_per_solute_atom": -0.9}, "structure": {"cell": {"a": 4.132, "c": 5.325}, "sites": [["Mn", "1a", 0, 0, 0], ["Mn", "1b", 0, 0, 0.5], ["Fe", "2d", "1/3", "2/3", 0.2014], ["Ge", "2d", "1/3", "2/3", 0.7387]], "relaxed_in": "r²SCAN", "starting_structure": "a calculated one from the Open Quantum Materials Database"}, "ground_state": {"method": "r²SCAN", "program": "dft", "energy_above_hull_meV_per_atom": 97, "magnetic_order": "ferrimagnetic"}, "notes_on_the_results": {"notes": ["Its heat of solution on Ge is −0.35 eV, counted from α-Ga (space group Cmce), so dissolving it gives off heat. By these energies the host lies above a mixture of other phases, and so can't grow in equilibrium. The conditions that those would set stand in for its growth, and of them the one that favours the solute most is taken, with a chemical potential, counted from the element at 0 K, of −0.20 eV for Ge, in equilibrium with solid Fe₃Ge from the Materials Project and solid Fe₉Ge (structure by analogy). The heat would be 0.62 eV on Mn2, 0.66 eV on Fe and 0.85 eV on Mn1, in the growth that favours each. So those differences needn't be site preferences. The Ga prefers the site of Ge to that of Fe by 1.08 eV where the host is grown poorest in Ge, and the site of Ge to that of Mn2 by 0.77 eV where it is poorest in Mn or Fe. At saturation the heat on Ge is 0.07 eV, with chemical potentials, counted from the elements at 0 K, of −0.22 eV for Ga and 0.00 eV for Ge, in equilibrium with solid Fe₃Ge from the Materials Project and solid Fe₆GaGe (structure by analogy). That heat depends on how stable solid Fe₆GaGe really is, for which only a predicted structure was used. The higher the heat at saturation, the less dissolves. The host lies 86 meV per atom above its competing phases of other formulas, and is taken as level with them for the chemical potentials, which is a convention: setting them by the host and some of those phases could move a heat by many times that much.", "With the Ga on Ge, relaxing moves the nearest atoms: 5 Fe by 0.01 Å outwards on average; 6 Mn by under 0.01 Å on average. The Ga ends 0.05 Å off the site, and as nearest neighbours has 5 Fe at 2.43 to 2.79 Å and 6 Mn at 2.70 to 2.77 Å. By the cell's stress and the host's bulk modulus, each atom of Ga would shrink the crystal by 0.9 Å³, or 7% of a mean atom's volume. The Ga has next to no moment. It changes the crystal's net moment by −0.66 μB.", "On Mn2 the Ga would change the volume by +4.5 Å³, and has 2 Mn at 2.61 Å, 6 Ge at 2.76 Å and 6 Fe at 2.85 Å. On Fe it would change the volume by +9.4 Å³, and has 5 Ge at 2.55 to 3.27 Å, 6 Mn at 2.60 to 2.93 Å and 3 Fe at 2.97 Å. On Mn1 it would change the volume by +2.7 Å³, and has 6 Fe at 2.55 Å, 2 Mn at 2.68 Å and 6 Ge at 2.86 Å.", "No site between the atoms was calculated. Each cell was relaxed again after the Ga had been pushed 0.3 Å off its place, so that no symmetry could hold it. That gained no more than 0.02 eV. A lower form may still have been missed. Zero-point motion and the entropy of vibrations are left out.", "The remaining notes are on the crystal's structure and ground state.", "The crystal's relaxation began in space group P6_3/mmc with 6 atoms in the primitive cell, and didn't keep that symmetry.", "The crystal lies 97 meV per atom above another structure of this formula, one built by analogy with a form of MnNiGe, in space group Pnma.", "Against the structure on which the magnetic orders were first compared, the lowest one's relaxation strains the crystal by up to 1.3% and shifts atoms by up to 0.26 Å."]}, "run_times": {"this_property": ["Choice of a supercell: 3 s on 16 vCPUs (AMD EPYC).", "r²SCAN single point (6 atoms, 1,920 k-points, spin-polarised): 42 s on 16 vCPUs (AMD EPYC).", "r²SCAN single point, 6 runs (spin-polarised): from 36 s (6 atoms, 1,920 k-points) to 6.2 min (72 atoms, 160 k-points) on 16 vCPUs (AMD EPYC), summing to 21 min.", "r²SCAN relaxation in a fixed cell, 12 runs (72 atoms, 3×3×3 k-mesh, spin-polarised): from 70 s (4 steps) to 6.1 min (6 steps) on 16 vCPUs (AMD EPYC), summing to 39 min.", "Together these used 16 vCPU-hours.", "Its runs, timed or not, include those on the perfect crystal, but not any shared ones behind its elements' energies and its competing phases."]}}